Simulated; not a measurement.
{"step": "cyclo[CH2CH2CH2CH2CH2]* → cyclo[CH2CH2CH2CH2CH]* + H*", "face": "Ru(0001)", "about": "Part of a network of reactions for the thermal atomic layer deposition of Ru on itself. The slab was cut from the crystal at rev-vdW-DF2's lattice (a = 2.711, c = 4.276 Å), and is 6.4 Å thick, with its lowest 50% of atoms held. In rev-vdW-DF2's tests of this slab with Cl, CO and an adatom, a finer k-mesh than the energies' moved an energy of adsorption by up to 0.01 eV (0.5%), a wider cell (where the site was the same) by 0.01 eV (0.6%), and more held layers by 0.07 eV (3.3%), where the percentages are of those energies' mean size.", "method": "Plane-wave PAW DFT in our DFT code. rev-vdW-DF2 made the structures and vibrations, from starts that learned potentials proposed, and r²SCAN+rVV10, optB88-vdW and RPBE are single points on those structures. optB88-vdW is close kin to rev-vdW-DF2, so their agreement shows little, and RPBE has no dispersion, so it binds large fragments too weakly. A star marks what is adsorbed. Each fragment is alone in its cell on a clean face, where a film that grows is crowded and rough. Energies are electronic, with no zero-point energy unless they say so. The slab is Ru64, with its lowest 32 atoms held, in a cell of 1.02 nm² by 25 Å, with a dipole correction. Its k-mesh is 2×2 shifted for structures and 3×3 shifted for energies, which are extrapolated from a Gaussian smearing of 0.2 eV. Each energy had a search for lower electronic states. rev-vdW-DF2's also tested for a magnet, and the other methods have spin only where it found one. Wavenumbers are with the slab held still, so by the reduced mass the stretch of a bond to one of its atoms is too low, by up to about half where that atom is much the lighter. Reactants and products are each at their lowest found, and apart, from runs that aren't among those timed here. Free molecules and solids were relaxed in rev-vdW-DF2 too, in cells and meshes of their own, and each method has one cutoff for them and the slab. Atoms count as bonded within 1.22 times the sum of their covalent radii plus 0.1 Å, and hollows of different stacking aren't told apart.", "search": "The learned potential PET-MAD began 18 scans and 40 guesses with the bonds half made, and refined the lowest, which it also tried at 24 other places. Another learned potential climbed from 32 copies of the lowest tops. DFT tried 4 of the lowest paths, and a lower one may exist. Moves between sites and conformers are taken to be faster than the step. One calculator jumped between all these structures, which is the likely cause of any warning on its trajectory's energy.", "known_errors": ["Against 15 barriers of small molecules on Ru, Rh, Ir and NiAl, derived from measurements (three are those of functionals that match molecular beams, one of them RPBE), the mean absolute error was 0.41 eV (46% of the mean size) in rev-vdW-DF2, 0.50 (55%) in r²SCAN+rVV10, 0.35 (39%) in optB88-vdW and 0.16 (18%) in RPBE. On average rev-vdW-DF2 put the 7 from the gas 0.56 eV (77%) too low, the 5 splittings on the surface 0.29 eV (31%) too low and the 3 recombinations 0.28 eV (22%) too high. In rev-vdW-DF2, 29 differences between them of over 0.2 eV (0.87 on average) were 58% off, and 86% had the right sign. So rev-vdW-DF2 missed our pass mark (0.2 eV and 25%, with differences under 50% off and 85% right in sign). RPBE met it. Trends between faces are barely tested. No measured case had a halogen, a precursor or a large ligand, or was on Mo or a silicide.", "A random 162 steps were searched again on PET-MAD alone, about three times as hard and from another seed. In rev-vdW-DF2 its top was over 0.1 eV lower (about 14% of a typical barrier) in 24, and that much higher in 11. Only 10 of the lower ones were converged saddles that lead to the products, and those were at most 0.5 eV lower.", "As a test of the program alone, VASP made r²SCAN+rVV10 single points on the same structures for 1099 steps of smaller fragments without spin. Its barriers differed from our DFT code's by a mean 0.004 eV (0.6% of their mean size), and by at most 0.03."], "outcome": "The top is a saddle that was converged on DFT's forces, with a negative curvature along its mode. DFT relaxations from its two sides gave the structures before and after it. Those could stop at 0.05 eV/Å, so either may be a shelf and no true minimum.", "top_above_the_reactants_eV": {"rev-vdW-DF2": 0.63, "r²SCAN+rVV10": 0.63, "optB88-vdW": 0.75, "RPBE": 0.81, "range": "0.18 eV, 26% of their mean size (0.12 eV without RPBE)"}, "top_above_the_free_molecule_eV": {"rev-vdW-DF2": 0.01, "r²SCAN+rVV10": -0.16, "optB88-vdW": 0.05, "RPBE": 1.18, "range": "1.34 eV, 383% of their mean size (0.21 eV without RPBE)", "signs": "differ"}, "reaction_energy_eV": {"rev-vdW-DF2": -0.22, "r²SCAN+rVV10": -0.39, "optB88-vdW": 0.04, "RPBE": 0.31, "range": "0.70 eV, 292% of their mean size (0.43 eV without RPBE)", "signs": "differ"}, "rates": {"about": "By transition-state theory, at kT/h over the highest in free energy of the top and the two sides, with no tunnelling, diffusion or count of equivalent paths. Where two fragments meet, a constant is per site, and is to be multiplied by both coverages. The adsorbate's atoms vibrate harmonically on a rigid slab, with imaginary modes and those under 50 cm⁻¹ raised to that, which understates the entropy of what is loosely bound.", "°C": [200, 300, 400], "forward": {"rev-vdW-DF2_zero_point_change_to_the_top_eV": -0.13, "rev-vdW-DF2_prefactor_over_the_top_at_300_°C_per_s": "2.0e+12", "log10_rate_constant_per_s": {"rev-vdW-DF2": [6.9, 7.9, 8.6], "r²SCAN+rVV10": [7.0, 7.9, 8.6], "optB88-vdW": [5.7, 6.9, 7.7], "RPBE": [5.0, 6.3, 7.3], "range": [2.0, 1.6, 1.3], "range_without_RPBE": [1.3, 1.0, 0.9]}}, "backward": {"rev-vdW-DF2_zero_point_change_to_the_top_eV": 0.05, "rev-vdW-DF2_prefactor_over_the_top_at_300_°C_per_s": "4.9e+13", "log10_rate_constant_per_s": {"rev-vdW-DF2": [4.0, 5.8, 7.0], "r²SCAN+rVV10": [2.3, 4.3, 5.8], "optB88-vdW": [5.5, 7.0, 8.1], "RPBE": [7.8, 8.9, 9.7], "range": [5.5, 4.6, 3.9], "range_without_RPBE": [3.2, 2.7, 2.3]}}, "from_the_gas": {"about": "Of an ideal gas that is trapped at every collision, and then either leaves or takes this step, on 15 sites a nm².", "collisions_per_site_and_s_at_10_Pa": [9600.0, 8800.0, 8100.0], "log10_chance_per_collision": {"rev-vdW-DF2": [-2.6, -2.8, -2.8], "r²SCAN+rVV10": [-0.8, -1.3, -1.6], "optB88-vdW": [-3.1, -3.2, -3.2], "RPBE": [-15.1, -13.1, -11.6], "range": [14.3, 11.8, 10.0], "range_without_RPBE": [2.3, 1.9, 1.6]}}}, "in_rev-vdW-DF2": {"apart": {"cyclo[CH2CH2CH2CH2CH2]*": "no bond to the slab", "cyclo[CH2CH2CH2CH2CH]*": "C to 2 Ru; H to 1 Ru (×3); C to 1 Ru", "H*": "H to 3 Ru"}, "along_the_path": {"before": {"eV_against_the_top_on_the_structures_mesh": -0.64, "parting_C1–H3_Å": 1.12, "bonded": "no bond to the slab"}, "top": {"eV_against_the_top_on_the_structures_mesh": 0.0, "parting_C1–H3_Å": 1.59, "bonded": "C to 1 Ru; H to 1 Ru"}, "after": {"eV_against_the_top_on_the_structures_mesh": -0.74, "parting_C1–H3_Å": 2.83, "bonded": "C to 2 Ru; H to 1 Ru (×2); H to 3 Ru"}}, "at_the_top": {"bonds_to_the_slab_Å": {"C1–Ru(s)": [2.32], "H3–Ru(s)": [1.7]}, "own_bonds_Å": {"C1–C4": 1.53, "C4–H6": 1.14, "C4–C7": 1.54, "C7–C10": 1.53, "C1–C13": 1.54, "C10–C13": 1.53}, "bader_charge_e": -0.13, "bader_charges_e": {"C1": -0.15, "C4": 0.02, "C7": 0.04, "C10": 0.03, "C13": 0.03}, "work_function_eV": {"clean": 5.3, "with_it": 4.51}, "d_band_centre_of_the_bonded_atoms_when_clean_eV": -1.46, "largest_move_of_a_slab_atom_Å": 0.08, "wavenumbers_cm-1": "820i 42 60 75 118 158 203 263 383 540 565 630 779 824 843 870 891 900 949 976 1012 1046 1104 1132 1162 1202 1233 1255 1269 1291 1292 1318 1421 1430 1441 1684 2443 2878 2898 2932 2938 2955 2986 2995 2997", "structure_Å": "C1 0.00 0.00 2.38; H2 0.52 -0.97 2.39; H3 -0.91 0.67 1.26; C4 0.89 1.16 2.82; H5 1.93 0.86 3.01; H6 0.96 1.98 2.03; C7 0.18 1.81 4.03; H8 0.55 1.35 4.96; H9 0.36 2.90 4.09; C10 -1.30 1.46 3.81; H11 -1.92 1.58 4.71; H12 -1.73 2.11 3.02; C13 -1.23 0.01 3.30; H14 -2.16 -0.32 2.80; H15 -1.06 -0.68 4.15; Ru(s) -0.09 -0.23 0.07"}}, "notes": ["In RPBE the reactant lies above the free molecule at this structure, so that method's rates here mean little.", "No barrier was sought between the gas and its adsorbed state."], "run_times": ["a search for a fragment's poses with the learned potential PET-MAD (79 atoms): 332 s on 16 vCPUs (AMD EPYC).", "a search for a step's saddles with the learned potential PET-MAD (79 atoms): 870 s on 16 vCPUs (AMD EPYC).", "rev-vdW-DF2 search for a saddle and its ends in our DFT code, with the learned potential PET-MAD choosing the steps, 2 runs (79 atoms): 504 to 990 s each on 16 vCPUs (AMD EPYC).", "rev-vdW-DF2 relaxation of a slab in our DFT code (64 atoms): 29 s on 16 vCPUs (AMD EPYC).", "rev-vdW-DF2 single point on a slab in our DFT code, with a search for lower electronic states, 3 runs (64 to 79 atoms): 18 to 319 s each on 16 vCPUs (AMD EPYC).", "r²SCAN+rVV10 single point on a slab in our DFT code, with a search for lower electronic states, 2 runs (64 to 79 atoms): 115 to 154 s each on 16 vCPUs (AMD EPYC).", "optB88-vdW single point on a slab in our DFT code, with a search for lower electronic states, 2 runs (64 to 79 atoms): 35 to 59 s each on 16 vCPUs (AMD EPYC).", "RPBE single point on a slab in our DFT code, with a search for lower electronic states, 2 runs (64 to 79 atoms): 31 to 49 s each on 16 vCPUs (AMD EPYC).", "searches for saddles and their ends with a learned potential, and not DFT (79 atoms): 16 s on one shared H100.", "rev-vdW-DF2 force constants of an adsorbate by finite differences in our DFT code, 3 runs (79 atoms): 357 to 428 s each on 16 vCPUs (AMD EPYC)."]}